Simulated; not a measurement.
{"formula": "Cs3Na3MnCl8", "space_group": "R-3m", "property": "effective masses", "method": {"name": "r²SCAN+U+rVV10 without spin–orbit coupling or phonons, as the bare bands' conductivity masses, averaged over each edge's carriers at 300 K", "program": "The DFT code and BoltzTraP2 26.3.1"}, "notes": ["A carrier's mass is the harmonic mean over directions.", "The distance to the next band is the least at one k-point, among the states within 0.1 eV of the edge.", "A density-of-states mass is that of one band with both spins which would hold as many carriers.", "The moments are held in their order, which a real crystal may have lost at 300 K. Another order, even of nearly the same energy, can halve or double a heavy mass.", "Values are capped at 50 mₑ. A heavier mass is only rough, and the interpolation's noise can make it far too light.", "These masses can depend strongly on the U, and with the same U two codes differed by a quarter in one of our tests. Real carriers in such a crystal may hop as small polarons, which are left out.", "Coordinates of k are in the reciprocal axes of the conventional cell.", "The remaining notes are on the crystal's structure and ground state.", "In our tests on five chlorides and bromides, the gap in r²SCAN with a U was up to 1.5 eV too narrow.", "r²SCAN+U+rVV10 can choose the wrong magnetic order, or give one to a crystal that really has none."], "caution": "Some of these results are doubtful; see the notes after them.", "structure": {"cell": {"a": 8.186, "c": 23.519}, "sites": [["Cs", "9d", 0.5, 0, 0.5], ["Na", "9e", 0.5, 0, 0], ["Mn", "3a", 0, 0, 0], ["Cl", "6c", 0, 0, 0.2694], ["Cl", "18h", 0.1526, 0.8474, 0.0604]], "relaxed_in": "r²SCAN+U+rVV10 (U = 1.7 eV on Mn)", "starting_structure": "a calculated one from the Alexandria database"}, "values": {"electron_mass_mₑ": 0.49, "electron_masses_by_direction_mₑ": {"in the ab plane": 0.48, "along c": 0.52}, "electron_density_of_states_mass_mₑ": 0.3, "effective_density_of_conduction_states_at_300_K_per_cm3": 4.2e+18, "conduction_bottom_at": "Γ", "distance_to_the_next_conduction_band_of_its_spin_eV": 0.43, "distance_to_the_conduction_bottom_of_the_other_spin_eV": 0.21, "hole_mass_mₑ": 13, "hole_masses_by_direction_mₑ": {"in the ab plane": 8.7, "along c": "over 50"}, "hole_density_of_states_mass_mₑ": 13, "effective_density_of_valence_states_at_300_K_per_cm3": 1.2e+21, "valence_top_at": "zone-boundary point k = (0, 0.5, 1)", "distance_to_the_next_valence_band_of_its_spin_eV": 0.0, "distance_to_the_valence_top_of_the_other_spin_eV": 0.9}, "ground_state": {"method": "r²SCAN+U+rVV10", "program": "dft", "energy_above_hull_meV_per_atom": 77, "magnetic_order": "ferromagnetic", "kind_of_order_is_decided_in_this_method": false}, "notes_on_the_results": {"notes": ["Holes, whose edge lies at the zone-boundary point k = (0, 0.5, 1): 8.74 mₑ in the ab plane and 140 along c, with a harmonic mean of 12.7. Their density-of-states mass, that of one band with both spins which would hold as many carriers as all their valleys do, is 12.8 mₑ. At the edge's own wavevector, the next band of its spin lies 0.19 eV lower. Among the states within 0.1 eV of the edge, that vertical distance falls to zero. The other spin's edge lies about 0.90 eV lower.", "The remaining notes are on the crystal's structure and ground state.", "The magnetic order is undecided, since the lowest states are too close to rank with confidence. The spins lie 8.2 Å or more apart and hardly couple, so they would be paramagnetic at all but the lowest temperatures.", "The gap depends on the order: in r²SCAN+U+rVV10 and on the same k-points, another state, with opposed spins and no net moment, has a gap that is 0.11 eV wider."], "on_the_method": {"known_error": "We have no test on magnets or on bands as narrow as its holes', whose masses depend strongly on the functional and the U, and whose real carriers often hop as small polarons."}}, "run_times": {"this_property": ["r²SCAN+U+rVV10 single point with band energies, 6 runs (15 atoms, 108 k-points, spin-polarised): from 6 s (bands at 19 k-points) to 39 s (bands at 320 k-points) on 16 vCPUs (AMD EPYC), summing to 1.9 min.", "BoltzTraP2, band interpolation and Boltzmann transport (15 atoms, 5 bands, 151 irreducible k-points): 3 s on 4 vCPUs (AMD EPYC).", "Together these used 30 vCPU-minutes."]}}